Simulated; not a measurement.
{"material": "amorphous SiO₂/largely crystalline HfO₂ with an oxide layer of 75% Ta and 25% Pm", "family": "dipole layers between amorphous silica and largely crystalline hafnia", "design": {"dopant": "Pm", "codopant": "Ta", "share": 75}, "added_cations_1e14_per_cm2": {"Pm": 1.81, "Ta": 5.44}, "method": "Learned potentials made this structure. NEP89 quenched the two films, and PET-MAD relaxed them, and then, with every mass set to 25 u, melted the middle of the stack at 5000 K, held it at 3200 K for 4.5 ps, cooled it to 1400 K in 9 ps and then to 100 K, and relaxed it. r²SCAN in our DFT code at 500 eV (PAW, Γ point, dipole correction) then relaxed it for up to 12 steps, towards 0.12 eV/Å. Atoms tagged 0 stayed where the potentials put them, and those tagged 2 moved as one body. The undoped stacks' and crystalline oxides' values were calculated beforehand in our DFT code, with the same PAW files. A threshold shift is the vacuum step of a blank, which is the same stack with a layer of HfO₂, less this stack's. The learned potential is poor for open 4f shells, so it melted La in place of Pm, and only the DFT relaxation tells the two apart. There Pm is trivalent, with its 4f electrons held in the core, so their levels are left out of the gap.", "check_against_measurements": "This method missed its check: for six elements, differences between mean shifts were 0.32 V off, where 0.25 was allowed and predicting no change gives 0.44. That supports a large change's direction, and not its size. The other quantities are unchecked. No measured shift was compared for Pm.", "limits": "There is no silicon channel, gate metal or fixed charge, and the layer was put at the interface by hand. The potentials have no explicit long-range electrostatics. PET-MAD's energies favour large dipoles more than r²SCAN's do, so it probably exaggerates differences between layers. The slab's free faces can set its gap. The melt's height is fixed by an assumed volume for each oxide, which the added thickness mostly repeats.", "note": "This is one small glass. Its step scatters from glass to glass by 0.6 to 1.2 V, depending on the layer, so only the mean of many is a prediction. A state's shares are as our DFT code divides it among the atoms, and another division would give other shares.", "caution": "Some of these results are doubtful; see the notes after them.", "zero_of_the_shifts": "The blank only adds HfO₂ to HfO₂, which should shift nothing, yet its vacuum step lies 0.26 ± 0.05 V from that of the stack with no layer, for an unknown cause. So the zero of these shifts is unsure by about that much, and those from the blank were mostly more negative than the measured ones. This layer's mean shift is negative from the blank and positive from the stack with no layer, so the calculation doesn't show which way it moves a threshold.", "threshold_shift_of_all_cells_V": {"mean": -0.23, "standard_error": 0.068, "cells": 128, "mean_from_the_stack_with_no_layer": 0.035}, "r2SCAN": {"vacuum_step_hafnia_less_silica_eV": -0.936, "slab_gap_eV": 3.631, "highest_filled_state_shares": {"O": 0.96, "Si": 0.0, "Hf": 0.04, "Ta": 0.0, "Pm": 0.0}, "lowest_empty_state_shares": {"O": 0.38, "Si": 0.01, "Hf": 0.06, "Ta": 0.54, "Pm": 0.01}, "threshold_shift_V": -0.738, "largest_force_left_eV_per_angstrom": 0.095, "dopants": {"Pm": {"effective_coordination_number": 5.74, "oxygen_bond_angstrom": 2.375, "share_of_its_oxygens_on_Si": 0.31, "share_of_its_oxygens_on_Hf": 0.38}, "Ta": {"effective_coordination_number": 5.15, "oxygen_bond_angstrom": 1.944, "share_of_its_oxygens_on_Si": 0.12, "share_of_its_oxygens_on_Hf": 0.65}}, "Si_O_Si_bridges": 46, "oxygens_on_one_Si": 4, "O_O_bonds": 0}, "structure_from_the_learned_potentials": {"cell_angstrom": [10.5, 10.5, 30.0], "elements": "O O O Si O O O Si Si Si O O O O Si O O O O O O O O O O Si Si O O O Si Si O Si O O Si O O O Si Si Si O Si O O Si O O O O O O O O Si O Si O O Si Si O Si O Si Si O Si O O O Hf O O Hf O O Hf O O O Hf O O Hf Hf Hf O O Hf Hf O O O Hf Hf O O O O O O O Hf O Hf Hf Hf O O O O O O O Hf O O Hf O O Hf O Hf O O O Hf Hf O Hf O O O O O O O O Hf Hf O O O O O Ta O O O O O Pm O Ta O O O O O O O O Ta Pm Ta Ta Ta", "tags": "10011101101011011000001010011010111000100000101001110010001011000011011122122111111212222111221121222212211112121222111122112111111121211222212111111111111111111111111111", "positions_angstrom": [[7.675, 10.456, 12.388], [8.244, 7.063, 5.278], [1.873, 1.411, 7.097], [2.4, 3.962, 12.144], [9.949, 6.176, 11.104], [2.166, 6.243, 10.29], [1.326, 9.439, 7.366], [8.359, 6.361, 10.974], [9.753, 2.502, 9.746], [7.905, 9.722, 8.573], [6.016, 4.207, 13.388], [9.821, 8.393, 6.556], [8.114, 7.886, 11.452], [1.69, 2.624, 12.737], [4.308, 3.884, 6.486], [1.983, 0.113, 11.995], [5.438, 3.881, 10.584], [9.495, 9.501, 8.903], [7.973, 9.884, 5.362], [5.726, 4.216, 5.763], [7.394, 2.097, 5.63], [3.8, 10.243, 7.591], [10.111, 0.866, 12.616], [7.485, 3.846, 7.679], [7.734, 6.107, 9.487], [7.238, 3.66, 6.066], [0.405, 1.994, 6.846], [0.615, 2.115, 10.547], [7.54, 5.287, 11.864], [1.698, 5.361, 7.833], [4.611, 7.666, 12.37], [2.68, 9.256, 8.214], [2.911, 3.743, 10.586], [2.212, 9.192, 11.268], [8.6, 1.708, 10.6], [7.784, 0.582, 7.692], [1.443, 4.853, 6.302], [3.001, 4.612, 5.792], [3.63, 4.182, 13.126], [8.394, 4.509, 5.288], [8.338, 4.94, 8.537], [3.43, 1.327, 7.486], [1.965, 6.646, 8.772], [0.536, 7.417, 8.829], [7.181, 9.189, 11.485], [4.382, 4.26, 8.09], [9.252, 4.047, 9.577], [0.031, 8.687, 7.958], [7.431, 8.528, 7.534], [2.173, 9.607, 9.708], [3.673, 8.524, 11.39], [5.91, 8.718, 12.448], [0.649, 3.451, 6.209], [0.347, 5.81, 5.499], [7.01, 9.675, 9.937], [4.195, 2.248, 6.399], [9.213, 5.822, 5.814], [9.158, 5.789, 7.441], [5.943, 4.828, 11.88], [9.852, 1.128, 5.966], [1.425, 5.258, 12.409], [0.989, 1.397, 11.969], [8.248, 0.815, 6.138], [3.086, 7.684, 8.153], [8.273, 8.459, 6.119], [10.147, 2.132, 8.242], [0.997, 6.471, 11.421], [4.156, 3.446, 9.555], [3.798, 1.894, 8.958], [8.599, 1.346, 12.222], [1.146, 8.057, 11.781], [5.114, 6.251, 11.784], [9.203, 1.026, 22.447], [5.28, 9.862, 23.147], [9.96, 2.371, 18.74], [4.006, 2.72, 24.345], [5.479, 6.183, 22.835], [0.165, 4.795, 19.838], [9.629, 7.79, 21.843], [5.717, 4.429, 19.76], [2.684, 9.293, 19.997], [4.503, 8.156, 18.504], [9.729, 7.289, 18.651], [2.899, 7.745, 24.091], [6.057, 3.311, 15.85], [1.111, 4.396, 22.652], [5.373, 2.649, 22.805], [7.833, 0.983, 23.983], [0.442, 6.392, 22.635], [7.152, 0.465, 18.461], [1.565, 2.547, 21.004], [6.23, 0.623, 20.33], [2.659, 4.398, 23.954], [3.46, 9.7, 24.54], [9.084, 3.824, 22.067], [7.253, 6.961, 21.824], [0.041, 2.594, 22.912], [2.375, 0.802, 20.318], [6.078, 8.131, 23.636], [6.928, 5.97, 24.332], [3.865, 4.303, 22.309], [6.393, 4.368, 22.428], [6.952, 3.213, 18.454], [8.793, 9.504, 23.945], [1.205, 8.34, 23.182], [0.509, 5.798, 18.01], [2.033, 6.382, 21.338], [3.647, 9.993, 17.947], [8.863, 3.629, 20.0], [8.054, 7.604, 23.506], [4.688, 1.485, 14.036], [9.202, 2.652, 24.464], [7.715, 5.239, 19.895], [1.528, 2.728, 24.517], [1.629, 6.154, 24.396], [1.183, 0.737, 22.976], [8.257, 9.462, 20.333], [8.192, 7.446, 20.112], [9.621, 5.653, 16.575], [4.994, 6.116, 20.716], [10.29, 9.833, 22.383], [3.933, 7.773, 22.433], [2.433, 6.114, 18.95], [3.385, 4.898, 17.378], [6.217, 0.04, 24.722], [8.52, 7.332, 16.831], [10.123, 0.185, 17.496], [7.128, 7.5, 18.422], [3.431, 3.534, 15.911], [3.524, 7.513, 20.32], [2.199, 4.451, 20.554], [0.346, 10.497, 20.517], [7.965, 4.296, 23.83], [1.959, 8.919, 17.115], [6.496, 0.921, 22.418], [5.568, 9.46, 21.165], [1.23, 0.954, 15.688], [6.727, 2.735, 24.313], [9.358, 6.029, 23.842], [3.883, 0.923, 22.469], [4.084, 6.011, 24.354], [9.203, 0.429, 19.313], [2.758, 1.119, 24.115], [5.57, 2.598, 20.74], [4.273, 6.292, 16.012], [3.681, 3.886, 19.271], [2.095, 1.0, 18.368], [1.416, 3.892, 17.605], [0.593, 9.722, 16.062], [1.873, 6.317, 16.426], [4.904, 0.783, 16.863], [1.52, 8.709, 14.619], [5.248, 5.495, 18.072], [8.146, 1.782, 20.373], [6.054, 10.19, 14.72], [3.844, 7.545, 13.776], [4.627, 3.235, 14.494], [4.359, 0.658, 19.478], [9.546, 8.688, 15.769], [8.113, 2.476, 13.2], [4.264, 8.857, 16.105], [6.79, 8.57, 16.18], [9.84, 2.866, 16.026], [7.507, 1.159, 15.852], [7.049, 6.128, 16.119], [0.572, 2.187, 17.141], [8.099, 4.032, 14.933], [2.86, 7.693, 15.473], [5.638, 7.256, 17.036], [6.467, 1.804, 17.2]]}, "structure_after_r2SCAN": {"cell_angstrom": [10.5, 10.5, 30.0], "elements": "O O O Si O O O Si Si Si O O O O Si O O O O O O O O O O Si Si O O O Si Si O Si O O Si O O O Si Si Si O Si O O Si O O O O O O O O Si O Si O O Si Si O Si O Si Si O Si O O O Hf O O Hf O O Hf O O O Hf O O Hf Hf Hf O O Hf Hf O O O Hf Hf O O O O O O O Hf O Hf Hf Hf O O O O O O O Hf O O Hf O O Hf O Hf O O O Hf Hf O Hf O O O O O O O O Hf Hf O O O O O Ta O O O O O Pm O Ta O O O O O O O O Ta Pm Ta Ta Ta", "tags": "10011101101011011000001010011010111000100000101001110010001011000011011122122111111212222111221121222212211112121222111122112111111121211222212111111111111111111111111111", "positions_angstrom": [[7.713, 10.43, 12.38], [8.244, 7.063, 5.278], [1.873, 1.411, 7.097], [2.477, 3.942, 12.155], [10.049, 6.129, 11.147], [2.212, 6.23, 10.273], [1.326, 9.439, 7.366], [8.472, 6.381, 10.949], [9.764, 2.489, 9.745], [7.905, 9.722, 8.573], [6.145, 4.174, 13.262], [9.821, 8.393, 6.556], [8.278, 7.923, 11.406], [1.656, 2.656, 12.727], [4.308, 3.884, 6.486], [2.086, 0.145, 11.975], [5.524, 3.818, 10.512], [9.495, 9.501, 8.903], [7.973, 9.884, 5.362], [5.726, 4.216, 5.763], [7.394, 2.097, 5.63], [3.8, 10.243, 7.591], [10.172, 0.759, 12.546], [7.485, 3.846, 7.679], [7.804, 6.149, 9.475], [7.238, 3.66, 6.066], [0.405, 1.994, 6.846], [0.635, 2.116, 10.535], [7.626, 5.319, 11.817], [1.698, 5.361, 7.833], [4.7, 7.592, 12.186], [2.68, 9.256, 8.214], [2.962, 3.745, 10.587], [2.284, 9.215, 11.25], [8.634, 1.628, 10.553], [7.784, 0.582, 7.692], [1.443, 4.853, 6.302], [3.001, 4.612, 5.792], [3.752, 4.035, 13.088], [8.394, 4.509, 5.288], [8.338, 4.94, 8.537], [3.43, 1.327, 7.486], [1.965, 6.646, 8.772], [0.536, 7.417, 8.829], [7.27, 9.169, 11.45], [4.382, 4.26, 8.09], [9.234, 4.031, 9.58], [0.031, 8.687, 7.958], [7.431, 8.528, 7.534], [2.174, 9.633, 9.696], [3.753, 8.537, 11.294], [6.002, 8.623, 12.358], [0.649, 3.451, 6.209], [0.347, 5.81, 5.499], [7.011, 9.662, 9.926], [4.195, 2.248, 6.399], [9.213, 5.822, 5.814], [9.158, 5.789, 7.441], [6.047, 4.802, 11.769], [9.852, 1.128, 5.966], [1.586, 5.299, 12.452], [1.033, 1.389, 11.95], [8.248, 0.815, 6.138], [3.086, 7.684, 8.153], [8.273, 8.459, 6.119], [10.147, 2.132, 8.242], [1.095, 6.473, 11.443], [4.19, 3.432, 9.547], [3.798, 1.894, 8.958], [8.669, 1.299, 12.182], [1.222, 8.07, 11.741], [5.194, 6.2, 11.547], [9.442, 0.764, 22.141], [5.519, 9.6, 22.842], [10.255, 2.111, 18.533], [4.245, 2.458, 24.039], [5.718, 5.921, 22.529], [0.376, 4.564, 19.551], [9.866, 7.524, 21.535], [5.953, 4.162, 19.436], [2.934, 9.048, 19.666], [4.711, 7.881, 18.212], [9.924, 7.072, 18.353], [3.138, 7.483, 23.786], [6.401, 3.005, 15.565], [1.35, 4.134, 22.346], [5.612, 2.388, 22.499], [8.072, 0.721, 23.677], [0.68, 6.13, 22.329], [7.446, 0.172, 18.17], [1.788, 2.294, 20.721], [6.485, 0.362, 20.028], [2.898, 4.136, 23.649], [3.699, 9.438, 24.234], [9.318, 3.565, 21.761], [7.486, 6.693, 21.521], [0.28, 2.332, 22.606], [2.608, 0.566, 20.016], [6.317, 7.869, 23.331], [7.167, 5.708, 24.026], [4.104, 4.041, 22.004], [6.632, 4.106, 22.122], [7.248, 2.925, 18.159], [9.032, 9.242, 23.64], [1.444, 8.078, 22.876], [0.706, 5.582, 17.74], [2.291, 6.121, 21.064], [3.862, 9.756, 17.684], [9.072, 3.38, 19.703], [8.293, 7.342, 23.201], [4.933, 1.292, 13.722], [9.441, 2.391, 24.159], [7.93, 4.998, 19.571], [1.767, 2.466, 24.211], [1.868, 5.892, 24.09], [1.422, 0.475, 22.671], [8.526, 9.227, 20.092], [8.398, 7.216, 19.823], [9.833, 5.473, 16.262], [5.224, 5.848, 20.397], [10.529, 9.571, 22.078], [4.172, 7.511, 22.128], [2.634, 5.859, 18.667], [3.59, 4.664, 17.112], [6.456, -0.222, 24.417], [8.722, 7.136, 16.548], [10.355, -0.035, 17.22], [7.33, 7.306, 18.129], [3.745, 3.209, 15.765], [3.767, 7.264, 20.036], [2.432, 4.198, 20.275], [0.616, 10.231, 20.226], [8.204, 4.034, 23.524], [2.142, 8.737, 16.807], [6.735, 0.659, 22.112], [5.829, 9.184, 20.849], [1.346, 0.817, 15.357], [6.966, 2.473, 24.007], [9.597, 5.767, 23.537], [4.122, 0.661, 22.163], [4.323, 5.749, 24.048], [9.471, 0.188, 19.056], [2.997, 0.857, 23.81], [5.811, 2.341, 20.43], [4.445, 6.078, 15.751], [3.894, 3.635, 18.975], [2.344, 0.765, 18.071], [1.595, 3.678, 17.26], [0.773, 9.552, 15.736], [2.047, 6.102, 16.163], [5.187, 0.53, 16.573], [1.73, 8.538, 14.343], [5.478, 5.222, 17.753], [8.388, 1.523, 20.086], [6.127, 9.962, 14.529], [3.982, 7.346, 13.578], [4.889, 3.007, 14.295], [4.62, 0.393, 19.178], [9.758, 8.473, 15.482], [8.283, 2.518, 13.077], [4.471, 8.645, 15.856], [6.978, 8.271, 15.824], [9.854, 2.682, 15.904], [7.718, 0.717, 15.515], [7.269, 5.869, 15.861], [0.719, 1.993, 16.847], [8.296, 4.017, 14.782], [3.012, 7.498, 15.267], [5.834, 7.022, 16.755], [6.792, 1.487, 16.882]]}, "notes_on_the_results": {"known_limit": "Where our DFT code holds a lanthanide's 4f shell in the core, it uses pslibrary's PAW files with an added f projector. That projector was set by agreement with VASP, so a repeat in VASP isn't wholly independent. "}, "run_times": ["melt and quench of 2 cells with the learned potential PET-MAD, 64 runs (170 atoms): 2,063 to 6,745 s each on 4 vCPUs (AMD EPYC, Intel Xeon).", "r²SCAN relaxation in our DFT code, 128 runs (170 atoms): 132 to 729 s each on 16 vCPUs (AMD EPYC, Intel Xeon).", "HSE06 single point in our DFT code, 4 runs (170 atoms): 686 to 1,830 s each on 16 vCPUs (AMD EPYC, Intel Xeon)."]}